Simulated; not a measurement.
{"formula": "Ba2MnTaO6", "space_group": "C2/c", "property": "Bader charges", "method": {"name": "r²SCAN+U (U = 1.7 eV on Mn), with Bader's analysis of the density", "program": "our DFT code", "known_error": "In our tests on over 100 crystals, our DFT code's and VASP's mean charges of an element differed by 0.01 e in the median, and by about 0.3 e at most, in perchlorates, where our DFT code's match a calculation with all the electrons."}, "notes": ["A Bader charge is not an oxidation state: in a salt it's usually smaller, and in an alloy it also counts how the atoms share the space.", "Our own script averages the atoms' charges, and gives any maximum of the density on a bond between two like atoms of a non-metal or metalloid to those atoms.", "The values leave out spin–orbit coupling.", "The remaining notes are on the crystal's structure and ground state.", "In our tests on oxides, the gap in r²SCAN with a U missed measured ones by 0.5 eV on average, and was about as often too wide as too narrow.", "r²SCAN+U can choose the wrong magnetic order, or give one to a crystal that really has none."], "values": {"mean_charges_e": {"Ba": 1.59, "Mn": 1.85, "Ta": 2.94, "O": -1.33}, "mean_basin_volumes_Å3": {"Ba": 21.0, "Mn": 8.0, "Ta": 8.9, "O": 12.6}}, "structure": {"cell": {"a": 9.826, "b": 5.825, "c": 9.851, "beta": 107.7}, "sites": [["Ba", "8f", 0.1249, 0.2402, 0.6254], ["Mn", "4c", 0.25, 0.25, 0], ["Ta", "4e", 0, 0.2641, 0.25], ["O", "8f", 0.1187, 0.0352, 0.3702], ["O", "8f", 0.1259, 0.4798, 0.8723], ["O", "8f", 0.1262, 0.2676, 0.1236]], "relaxed_in": "r²SCAN+U (U = 1.7 eV on Mn)", "starting_structure": "a calculated one from the Alexandria database"}, "ground_state": {"method": "r²SCAN+U", "program": "our DFT code", "energy_above_hull_meV_per_atom": 4, "magnetic_order": "antiferromagnetic"}, "run_times": {"this_property": ["Our DFT code, r²SCAN+U single point with Bader charges (40 atoms, 96 k-points, spin-polarised): 1.8 min on 16 vCPUs (AMD EPYC)."]}}